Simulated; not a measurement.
{"formula": "Cu6ZnFe2Sn3S12", "space_group": "I-4", "property": "band gap", "method": {"name": "HSE06, without phonons or spin–orbit coupling, but for the values that name the coupling", "program": "dft", "known_error": "In our tests on 44 magnetic insulators of 3d metals, HSE06 missed the measured gap, mostly an edge of absorption, by 0.7 eV on average, and was usually too wide."}, "notes": ["HSE06 can open a false gap in a magnetic chalcogenide, pnictide or intermetallic compound of V, Cr, Fe, Co or Ni that is really a metal, or make a real gap far too wide: in one of our tests three times the measured one.", "That is with the moments along c, and is only an estimate, since a magnet's band edges may be other states in the two methods.", "The remaining notes are on the crystal's structure and ground state.", "r²SCAN can choose the wrong magnetic order, or give one to a crystal that really has none."], "structure": {"cell": {"a": 5.389, "c": 32.693}, "sites": [["Cu", "2a", 0, 0, 0], ["Cu", "2c", 0, 0.5, 0.25], ["Cu", "4e", 0, 0, 0.3335], ["Cu", "4f", 0, 0.5, 0.5833], ["Zn", "2b", 0, 0, 0.5], ["Fe", "4e", 0, 0, 0.1667], ["Sn", "2d", 0, 0.5, 0.75], ["Sn", "4f", 0, 0.5, 0.0833], ["S", "8g", 0.2346, 0.2586, 0.9598], ["S", "8g", 0.2389, 0.7366, 0.2067], ["S", "8g", 0.2388, 0.7379, 0.8734]], "relaxed_in": "r²SCAN", "starting_structure": "a calculated one from the Materials Project"}, "values": {"band_gap_eV": 1.39, "gap_type": null, "least_direct_gap_eV": null, "band_gap_with_spin_orbit_eV": 1.39}, "ground_state": {"method": "r²SCAN", "program": "dft", "energy_above_hull_meV_per_atom": 17, "band_gap_eV": 0.4, "band_gap_with_spin_orbit_eV": 0.4, "magnetic_order": "antiferromagnetic"}, "notes_on_the_results": {"notes": ["Whether the gap is direct is left open, since the calculated cell, of 96 atoms, is nearly 12 copies of a smaller one, whose bands it folds together.", "Spin–orbit coupling doesn't change the gap in r²SCAN on this structure, and so is taken not to change HSE06's."]}, "run_times": {"this_property": ["HSE06 single point with band energies (96 atoms, 4 k-points, bands at 3 k-points, spin-polarised): 10 min on 32 vCPUs (AMD EPYC)."]}}